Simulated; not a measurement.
{"formula": "YN", "space_group": "Fm-3m", "property": "point defect", "of": {"defect": "N vacancy"}, "method": {"name": "DD-RSH-CAM supercell at one k-point, with the atoms held where r²SCAN left them after a search in PBEsol, and corrected for its size", "program": "VASP 6.6.1, with our DFT code for the band gap and the permittivities, and pydefect 0.10.1 for the correction", "known_error": "Seven anion vacancies' levels were 0.2 eV from measured ones on average."}, "notes": ["Charges from +3 to +1 were calculated, in a supercell of 54 atoms whose images lie 10.4 Å apart. There, at one mean-value k-point, away from Γ, VASP relaxed five defect structures with PBEsol, and then, with r²SCAN, the best at each charge that the defect held. A relaxation stops, often at its first step in the second functional, once it is predicted to gain under 4 meV more in the first or 8 meV in the second, and that gain is counted. One that runs out of steps may have up to 50 meV left. The size correction (after Kumagai and Oba) uses a static permittivity of 79."], "caution": "Some of these results are doubtful; see the notes after them.", "structure": {"cell": {"a": 4.896}, "sites": [["Y", "4a", 0, 0, 0], ["N", "4b", 0.5, 0.5, 0.5]], "relaxed_in": "r²SCAN", "starting_structure": "a measured one from the Crystallography Open Database"}, "values": {"host_band_gap_eV": 1.09, "stable_charges": null, "transition_levels": [{"charges": "+3/+2", "above_valence_band_eV": 0.2, "below_conduction_band_eV": 0.89}, {"charges": "+2/+1", "above_valence_band_eV": null, "below_conduction_band_eV": null}, {"charges": "+1/0", "above_valence_band_eV": null, "below_conduction_band_eV": null}]}, "ground_state": {"method": "r²SCAN", "program": "our DFT code", "energy_above_hull_meV_per_atom": 0, "magnetic_order": "none"}, "notes_on_the_results": {"notes": ["VASP then ran DD-RSH-CAM on three of the defect's structures and on the perfect cell, with the atoms held. Those are the states that were stable in r²SCAN or might become so, and the hybrid hasn't tested any other charge. The valence-band top is the perfect cell's highest level, moved by r²SCAN's step from its k-point to the true top, and the gap of 1.1 eV is DD-RSH-CAM's by our DFT code. DD-RSH-CAM's share of exact exchange falls from 100% at short range to 10% at long range, which is the inverse of the crystal's electronic permittivity, and is half way between at 0.3 Å.", "As the Fermi level rises through the gap, the defect's charge seems to go from +3 to +2, then +1, then 0. (+3/+2) lies 0.20 eV above the valence-band top and 0.89 eV below the conduction-band bottom. (+2/+1) isn't settled: at a charge of +1, a further electron may well be held like the one before it, but this method can't show by how much. (+1/0) isn't settled: at a charge of +1, a further electron may well be held like the one before it, but this method can't show by how much. It isn't known whether the defect can turn negative.", "Counting from the valence-band top, the study from r²SCAN's energies, in HSE06's gap of 1.1 eV, has (+3/+2) at 0.22 eV; (+2/+1) not settled; (+1/0) not settled. That puts (+3/+2) 0.88 eV below HSE06's conduction-band bottom. Not all of that study's levels are settled.", "At a charge of +3, its 6 nearest Y (at first 2.45 Å away) move about 0.2 Å outwards. At a charge of +2, with one unpaired electron and 78% of the atoms' spin on six Y, its 6 nearest Y (at first 2.45 Å away) move about 0.15 Å outwards.", "That near the valence-band top, and at so high a charge, (+3/+2) may not lie in the gap at all, given the error of the correction for the cell's size.", "These further numbers aren't settled. By DD-RSH-CAM's own states, at +3, +2 and +1, (+2/+1) lies 0.20 eV inside the conduction band.", "The remaining notes are on the crystal's structure and ground state.", "At its size, the gap in r²SCAN is typically 20 to 40% too narrow, by our tests, and can be under half the real one."]}, "run_times": {"this_property": ["Our DFT code, r²SCAN DFPT permittivity and Born charges with their ground state (2 atoms, 9×9×9 k-mesh, 15×15×15 k-mesh for the density and further k-points of its own for the field's response): 10 s on 4 vCPUs (Intel Xeon).", "Our DFT code, RPA@r²SCAN dielectric matrix at one q-point with its ground state (2 atoms, 16 k-points, 263 empty bands, 150 eV screening cutoff): 2 s on 4 vCPUs (Intel Xeon).", "Our DFT code, DD-RSH-CAM single point (2 atoms, 8×8×8 k-mesh): 6 s on 16 vCPUs (AMD EPYC).", "Our DFT code, r²SCAN single point (2 atoms, 7×7×7 k-mesh): 4 s on 4 vCPUs (AMD EPYC).", "Our DFT code, HSE06 single point (2 atoms, 8×8×8 k-mesh): 4 s on 16 vCPUs (AMD EPYC).", "Our DFT code, r²SCAN single point with band energies (2 atoms, 9×9×9 k-mesh, bands at 4 k-points): 7 s on 4 vCPUs (Intel Xeon).", "Our DFT code, r²SCAN DFPT Γ-point phonons, permittivity and Born charges with their ground state (2 atoms, 9×9×9 k-mesh, 15×15×15 k-mesh for the density and further k-points of its own for the field's response): 22 s on 4 vCPUs (Intel Xeon).", "pydefect, finite-size charge corrections, 11 runs: 2 s each on 4 vCPUs (AMD EPYC), summing to 22 s.", "Its runs, timed or not, include those on the perfect crystal, and the semilocal search for the defect's structures."]}}